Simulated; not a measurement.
{"material": "NbPd₃ on InAlAs₂(110)", "family": "metallic compounds on III–V and II–VI semiconductors", "design": {"semiconductor": "InAlAs2", "face": "(110)", "contact": "NbPd3"}, "name": "NbPd₃ on InAlAs₂(110)", "semiconductor": "InAlAs2", "semiconductor_face": "(110)", "contact": "NbPd3", "contact_structure": "relaxed from COD 1538101", "contact_space_group": "I4/mmm", "spin": "none, so any magnetic order is left out", "terminating_element": null, "segregated_element": null, "method": "Periodic cells of alternating semiconductor and contact, each with two interfaces and its own orientation of the contact, which takes the strain. The learned potential PET-MAD chose each cell's endings and arrangement. Our DFT code then relaxed all but the semiconductor's middle in r²SCAN (PAW, 480 eV). A barrier joins r²SCAN's Fermi level to the bulk's HSE06 band edges through the electrostatic potential in that middle, with spin–orbit coupling in the valence edge. It and the interface energy are means of the cell's two interfaces. The interface energy is against the bulk semiconductor and the strained contact, whose strain energy is the learned potential's, at the chemical potentials given, and against the pure element for any added atoms. A relaxation has settled once its forces are under 0.12 eV/Å and the next step promises under 0.03 eV, or once they are under 0.35 eV/Å and two steps have gained under 0.03 eV.", "check_against_measurements": {"summary": "This method failed its comparison with measurements on such contacts. Against 47 published barriers of cleanly laid contacts on III–V crystals, nearly all pure metals and two on an antimony-covered face, it was 0.30 eV off (root mean square), and 0.19 eV too low on average. The difference between two contacts on one crystal was 0.22 eV off, which is worse than the 0.17 eV of predicting none, though the difference between two semiconductors under one metal did beat that. These compounds, the ordered alloys and interface energies are unchecked. So these values are this method's, and aren't known to be a real contact's.", "properties": {}}, "notes": ["arsenic's chemical potential is against its layers as r²SCAN relaxed them, which lie much further apart than in grey arsenic", "every interface is clean and at 0 K; the search lets the outer 3 to 4 Å of each crystal mix, which for a reactive metal can take up most or all of the contact, as that may be only 11 Å thick", "the search is short and can miss the lowest arrangement, and the barriers have no image lowering or band bending", "the k-mesh is shifted to leave out the zone's centre, so states at a band's very edge aren't sampled; a negative barrier means that the Fermi level lies in the band, and its size is rough", "VASP supplied the band edges' small steps from the k-mesh to the true extrema, and the spin–orbit shift", "InAlAs₂ is an ordered crystal, which stands for the alloy with equal parts"], "caution": "Some of these results are doubtful; see the notes after them.", "electron_barrier_eV": 0.41, "hole_barrier_eV": 0.95, "hse06_band_gap_eV": 1.36, "interface_energy_J_per_m2": 0.45, "values_are": "means over the cells", "cells_without_a_result": 0, "barrier_standard_error_eV": 0.08, "barrier_standard_error_is": "from these cells' scatter", "chemical_potentials_against_the_elements_eV": {"In": -0.66, "Al": -0.66, "As": -0.33, "Nb": -0.89, "Pd": -0.3}, "cells": [{"contact_face": "(100)", "contact_strains_percent": [3.6, 0.8], "area_angstrom2": 98.1, "formula": "Al29As52In24Nb20Pd66", "electron_barrier_eV": 0.25, "hole_barrier_eV": 1.11, "interface_energy_J_per_m2": 0.63, "k_mesh": [4, 2, 1], "largest_force_eV_per_angstrom": 0.082, "relaxation_settled": true, "thickest_mixed_layer_angstrom": 2.1, "contact_atoms": 86, "contact_atoms_over_3.6_angstrom_from_the_semiconductors": 49, "structure_from_the_learned_potential": {"lattice_angstrom": [[8.311, 0.0, 0.0], [0.0, 11.803, 0.0], [-0.434, -5.82, 40.145]], "species": ["Pd", "Pd", "Pd", "Pd", "Pd", "Nb", "Pd", "Pd", "Pd", "Pd", "Nb", "Nb", "Al", "Nb", "Nb", "Pd", "Pd", "Pd", "Pd", "Pd", "Pd", "Pd", "Pd", "Pd", "Al", "Al", "As", "As", "Al", "As", "Pd", "As", "Al", "As", "As", "As", "In", "As", "In", "In", "In", "Al", "Al", "Al", "Al", "As", "As", "As", "As", "As", "As", "As", "As", "In", "In", "In", "In", "Al", "As", "Al", "As", "Al", "As", "Al", "As", "As", "As", "As", "As", "In", "In", "In", "In", "Al", "As", "Al", "As", "Al", "As", "Al", "As", "As", "As", "As", "As", "In", "In", "In", "In", "Al", "As", "Al", "As", "Al", "As", "Al", "As", "As", "As", "As", "As", "In", "In", "In", "In", "Al", "Al", "Al", "As", "Al", "As", "As", "As", "In", "In", "As", "As", "As", "As", "In", "In", "Pd", "Pd", "Al", "As", "As", "Al", "As", "Al", "As", "Al", "Pd", "Pd", "Pd", "Nb", "Pd", "Pd", "Pd", "Pd", "Pd", "Pd", "Nb", "Nb", "Nb", "Pd", "Pd", "Pd", "Pd", "Pd", "Nb", "Nb", "Pd", "Pd", "Pd", "Pd", "Nb", "Nb", "Nb", "Pd", "Pd", "Pd", "Pd", "Pd", "Pd", "Pd", "Pd", "Pd", "Nb", "Nb", "Nb", "Pd", "Pd", "Pd", "Pd", "Pd", "Pd", "Pd", "Pd", "Pd", "Nb", "Nb", "Nb", "Pd", "Pd", "Pd", "Pd", "Pd", "Pd", "Pd", "Pd", "Pd"], "cartesian_positions_angstrom": [[3.233, 3.378, -15.263], [1.095, 5.399, -15.242], [5.29, 5.408, -15.237], [3.194, 7.354, -15.237], [3.281, 11.37, -15.203], [7.387, 3.443, -15.212], [1.129, 1.442, -15.183], [5.391, 1.453, -15.184], [5.304, 9.343, -15.174], [1.15, 9.316, -15.168], [7.356, 7.329, -15.177], [7.425, 11.309, -15.136], [3.131, 5.358, -13.606], [3.212, 9.324, -13.461], [3.288, 1.552, -13.319], [7.398, 9.311, -13.3], [1.135, 3.458, -13.313], [5.315, 3.485, -13.316], [7.335, 5.355, -13.256], [5.158, 7.355, -13.241], [1.303, 11.264, -13.199], [5.346, 11.286, -13.155], [7.431, 1.495, -13.136], [1.149, 7.256, -13.162], [7.596, 11.195, -11.72], [5.238, 5.441, -11.659], [5.358, 1.63, -11.654], [7.145, 7.431, -11.644], [0.965, 5.293, -11.595], [1.355, 1.579, -11.593], [3.187, 3.885, -11.532], [3.067, 7.681, -11.54], [3.422, 11.249, -11.49], [8.226, 10.481, -9.393], [4.346, 4.67, -9.384], [0.056, 4.581, -9.346], [6.208, 8.77, -9.443], [4.14, 10.485, -9.262], [6.293, 2.897, -9.354], [2.043, 8.902, -9.345], [2.089, 2.951, -9.243], [8.316, 11.765, -7.282], [8.282, 5.893, -7.258], [4.134, 5.943, -7.245], [4.196, 11.807, -7.224], [2.03, 7.245, -7.307], [6.215, 7.249, -7.294], [6.277, 1.33, -7.272], [2.107, 1.299, -7.256], [8.311, 10.455, -5.194], [8.311, 4.554, -5.194], [4.156, 10.455, -5.194], [4.156, 4.554, -5.194], [6.233, 8.852, -5.194], [6.233, 2.951, -5.194], [2.078, 8.852, -5.194], [2.078, 2.951, -5.194], [8.311, 0.0, -3.117], [6.233, 7.249, -3.117], [8.311, 5.901, -3.117], [6.233, 1.348, -3.117], [4.156, 0.0, -3.117], [2.078, 7.249, -3.117], [4.156, 5.901, -3.117], [2.078, 1.348, -3.117], [8.311, 10.455, -1.039], [8.311, 4.554, -1.039], [4.156, 10.455, -1.039], [4.156, 4.554, -1.039], [6.233, 8.852, -1.039], [6.233, 2.951, -1.039], [2.078, 8.852, -1.039], [2.078, 2.951, -1.039], [8.311, 0.0, 1.039], [6.233, 7.249, 1.039], [8.311, 5.901, 1.039], [6.233, 1.348, 1.039], [4.156, 0.0, 1.039], [2.078, 7.249, 1.039], [4.156, 5.901, 1.039], [2.078, 1.348, 1.039], [8.311, 10.455, 3.117], [8.311, 4.554, 3.117], [4.156, 10.455, 3.117], [4.156, 4.554, 3.117], [6.233, 8.852, 3.117], [6.233, 2.951, 3.117], [2.078, 8.852, 3.117], [2.078, 2.951, 3.117], [8.311, 0.0, 5.194], [6.233, 7.249, 5.194], [8.311, 5.901, 5.194], [6.233, 1.348, 5.194], [4.156, 0.0, 5.194], [2.078, 7.249, 5.194], [4.156, 5.901, 5.194], [2.078, 1.348, 5.194], [8.296, 10.428, 7.259], [4.133, 10.432, 7.264], [4.157, 4.551, 7.276], [0.016, 4.574, 7.309], [6.247, 2.977, 7.237], [2.072, 2.958, 7.249], [6.217, 8.847, 7.268], [2.06, 8.833, 7.28], [4.179, 5.945, 9.301], [8.256, 11.743, 9.327], [4.121, 11.764, 9.326], [6.187, 1.294, 9.275], [0.048, 5.947, 9.372], [2.015, 1.274, 9.295], [6.265, 7.253, 9.387], [2.119, 7.294, 9.435], [6.209, 2.911, 11.264], [2.02, 2.912, 11.272], [3.937, 4.683, 11.402], [8.292, 10.449, 11.426], [4.195, 10.524, 11.455], [8.057, 4.729, 11.51], [6.175, 8.796, 11.502], [2.099, 8.875, 11.571], [4.904, 3.546, 13.467], [0.845, 3.534, 13.517], [2.798, 5.324, 13.544], [6.811, 1.537, 13.662], [0.908, 7.563, 13.681], [4.947, 11.354, 13.706], [2.698, 1.419, 13.7], [0.407, 11.324, 13.716], [4.975, 7.622, 13.752], [7.021, 5.316, 13.791], [6.985, 7.494, 15.262], [4.862, 5.512, 15.333], [0.802, 9.474, 15.352], [2.86, 7.507, 15.353], [4.784, 9.502, 15.38], [0.769, 5.508, 15.38], [4.823, 1.501, 15.405], [6.905, 11.288, 15.421], [0.674, 1.478, 15.41], [6.948, 3.461, 15.434], [2.788, 3.422, 15.554], [2.743, 11.341, 15.597], [6.968, 5.509, 17.251], [2.822, 5.542, 17.276], [0.691, 7.468, 17.293], [4.937, 7.462, 17.302], [4.858, 3.524, 17.307], [0.734, 3.516, 17.307], [6.959, 9.412, 17.342], [6.93, 1.503, 17.342], [2.795, 9.356, 17.361], [0.69, 11.356, 17.354], [4.849, 11.371, 17.364], [2.786, 1.516, 17.378], [2.797, 3.55, 19.235], [2.807, 7.418, 19.228], [2.786, 11.354, 19.276], [6.952, 3.528, 19.206], [6.966, 7.428, 19.237], [6.939, 11.372, 19.258], [0.691, 1.553, 19.235], [0.716, 5.483, 19.201], [0.703, 9.394, 19.245], [4.879, 1.563, 19.242], [4.896, 5.486, 19.208], [4.89, 9.394, 19.242], [6.962, 5.466, 21.133], [6.952, 9.385, 21.139], [6.943, 1.578, 21.128], [2.805, 5.476, 21.132], [2.797, 9.394, 21.14], [2.787, 1.559, 21.129], [4.866, 3.53, 21.132], [4.873, 7.429, 21.135], [4.854, 11.383, 21.139], [0.725, 3.528, 21.128], [0.739, 7.423, 21.137], [0.715, 11.379, 21.14], [2.811, 7.439, 23.046], [2.782, 11.384, 23.011], [2.796, 3.511, 23.036], [6.97, 7.42, 23.029], [6.931, 11.388, 23.024], [6.952, 3.52, 23.058], [0.724, 5.462, 23.06], [0.69, 9.398, 23.034], [0.678, 1.56, 23.034], [4.904, 5.476, 23.052], [4.9, 9.399, 23.034], [4.882, 1.569, 23.039]]}, "structure_relaxed_in_r2scan": {"lattice_angstrom": [[8.311, 0.0, 0.0], [0.0, 11.803, 0.0], [-0.42, -5.838, 40.113]], "species": ["Pd", "Pd", "Pd", "Pd", "Pd", "Nb", "Pd", "Pd", "Pd", "Pd", "Nb", "Nb", "Al", "Nb", "Nb", "Pd", "Pd", "Pd", "Pd", "Pd", "Pd", "Pd", "Pd", "Pd", "Al", "Al", "As", "As", "Al", "As", "Pd", "As", "Al", "As", "As", "As", "In", "As", "In", "In", "In", "Al", "Al", "Al", "Al", "As", "As", "As", "As", "As", "As", "As", "As", "In", "In", "In", "In", "Al", "As", "Al", "As", "Al", "As", "Al", "As", "As", "As", "As", "As", "In", "In", "In", "In", "Al", "As", "Al", "As", "Al", "As", "Al", "As", "As", "As", "As", "As", "In", "In", "In", "In", "Al", "As", "Al", "As", "Al", "As", "Al", "As", "As", "As", "As", "As", "In", "In", "In", "In", "Al", "Al", "Al", "As", "Al", "As", "As", "As", "In", "In", "As", "As", "As", "As", "In", "In", "Pd", "Pd", "Al", "As", "As", "Al", "As", "Al", "As", "Al", "Pd", "Pd", "Pd", "Nb", "Pd", "Pd", "Pd", "Pd", "Pd", "Pd", "Nb", "Nb", "Nb", "Pd", "Pd", "Pd", "Pd", "Pd", "Nb", "Nb", "Pd", "Pd", "Pd", "Pd", "Nb", "Nb", "Nb", "Pd", "Pd", "Pd", "Pd", "Pd", "Pd", "Pd", "Pd", "Pd", "Nb", "Nb", "Nb", "Pd", "Pd", "Pd", "Pd", "Pd", "Pd", "Pd", "Pd", "Pd", "Nb", "Nb", "Nb", "Pd", "Pd", "Pd", "Pd", "Pd", "Pd", "Pd", "Pd", "Pd"], "cartesian_positions_angstrom": [[3.22, 3.412, -15.264], [1.068, 5.425, -15.214], [5.293, 5.43, -15.22], [3.184, 7.369, -15.239], [3.28, 11.383, -15.212], [7.374, 3.482, -15.186], [1.127, 1.463, -15.178], [5.373, 1.481, -15.182], [5.281, 9.366, -15.158], [1.152, 9.336, -15.141], [7.362, 7.361, -15.176], [7.406, 11.304, -15.137], [3.117, 5.376, -13.624], [3.2, 9.318, -13.434], [3.258, 1.573, -13.394], [7.369, 9.336, -13.302], [1.13, 3.473, -13.298], [5.285, 3.502, -13.298], [7.309, 5.348, -13.188], [5.156, 7.367, -13.244], [1.309, 11.302, -13.202], [5.349, 11.343, -13.165], [7.416, 1.526, -13.187], [1.113, 7.289, -13.148], [7.605, 11.208, -11.747], [5.173, 5.486, -11.64], [5.364, 1.65, -11.649], [7.139, 7.437, -11.646], [0.986, 5.321, -11.61], [1.316, 1.594, -11.596], [3.175, 3.886, -11.526], [3.066, 7.575, -11.54], [3.457, 11.243, -11.508], [8.234, 10.47, -9.409], [4.377, 4.638, -9.373], [0.075, 4.574, -9.352], [6.219, 8.76, -9.458], [4.142, 10.465, -9.28], [6.32, 2.885, -9.376], [2.06, 8.869, -9.375], [2.098, 2.934, -9.242], [8.323, 11.759, -7.302], [8.282, 5.896, -7.274], [4.139, 5.93, -7.268], [4.204, 11.802, -7.25], [2.039, 7.247, -7.296], [6.212, 7.259, -7.285], [6.285, 1.334, -7.271], [2.114, 1.296, -7.24], [8.311, 10.455, -5.194], [8.311, 4.554, -5.194], [4.156, 10.455, -5.194], [4.156, 4.554, -5.194], [6.233, 8.852, -5.194], [6.233, 2.951, -5.194], [2.078, 8.852, -5.194], [2.078, 2.951, -5.194], [8.311, 0.0, -3.117], [6.233, 7.249, -3.117], [8.311, 5.901, -3.117], [6.233, 1.348, -3.117], [4.156, 0.0, -3.117], [2.078, 7.249, -3.117], [4.156, 5.901, -3.117], [2.078, 1.348, -3.117], [8.311, 10.455, -1.039], [8.311, 4.554, -1.039], [4.156, 10.455, -1.039], [4.156, 4.554, -1.039], [6.233, 8.852, -1.039], [6.233, 2.951, -1.039], [2.078, 8.852, -1.039], [2.078, 2.951, -1.039], [8.311, 0.0, 1.039], [6.233, 7.249, 1.039], [8.311, 5.901, 1.039], [6.233, 1.348, 1.039], [4.156, 0.0, 1.039], [2.078, 7.249, 1.039], [4.156, 5.901, 1.039], [2.078, 1.348, 1.039], [8.311, 10.455, 3.117], [8.311, 4.554, 3.117], [4.156, 10.455, 3.117], [4.156, 4.554, 3.117], [6.233, 8.852, 3.117], [6.233, 2.951, 3.117], [2.078, 8.852, 3.117], [2.078, 2.951, 3.117], [8.311, 0.0, 5.194], [6.233, 7.249, 5.194], [8.311, 5.901, 5.194], [6.233, 1.348, 5.194], [4.156, 0.0, 5.194], [2.078, 7.249, 5.194], [4.156, 5.901, 5.194], [2.078, 1.348, 5.194], [8.284, 10.421, 7.247], [4.124, 10.422, 7.251], [4.156, 4.551, 7.266], [0.01, 4.571, 7.299], [6.243, 2.971, 7.251], [2.071, 2.953, 7.266], [6.208, 8.833, 7.29], [2.05, 8.824, 7.295], [4.172, 5.928, 9.323], [8.247, 11.73, 9.336], [4.124, 11.738, 9.338], [6.177, 1.282, 9.262], [0.031, 5.918, 9.397], [2.012, 1.248, 9.279], [6.257, 7.249, 9.396], [2.105, 7.272, 9.416], [6.149, 2.867, 11.287], [1.969, 2.87, 11.274], [3.882, 4.635, 11.387], [8.303, 10.449, 11.434], [4.201, 10.52, 11.473], [8.003, 4.681, 11.512], [6.19, 8.798, 11.523], [2.097, 8.868, 11.541], [4.868, 3.548, 13.488], [0.861, 3.555, 13.522], [2.858, 5.318, 13.571], [6.822, 1.512, 13.628], [0.937, 7.595, 13.69], [4.95, 11.379, 13.717], [2.713, 1.483, 13.714], [0.388, 11.357, 13.72], [4.986, 7.637, 13.753], [7.035, 5.314, 13.824], [7.003, 7.518, 15.287], [4.873, 5.557, 15.344], [0.786, 9.49, 15.345], [2.844, 7.526, 15.466], [4.817, 9.495, 15.374], [0.796, 5.532, 15.374], [4.826, 1.506, 15.432], [6.903, 11.292, 15.436], [0.706, 1.473, 15.442], [6.954, 3.459, 15.432], [2.808, 3.469, 15.596], [2.745, 11.343, 15.586], [6.977, 5.492, 17.249], [2.828, 5.577, 17.308], [0.702, 7.482, 17.294], [4.95, 7.478, 17.304], [4.884, 3.549, 17.309], [0.727, 3.538, 17.296], [6.962, 9.426, 17.338], [6.937, 1.524, 17.367], [2.799, 9.366, 17.385], [0.703, 11.361, 17.354], [4.843, 11.372, 17.358], [2.801, 1.529, 17.389], [2.802, 3.55, 19.24], [2.813, 7.44, 19.247], [2.789, 11.366, 19.28], [6.959, 3.542, 19.206], [6.971, 7.438, 19.238], [6.944, 11.386, 19.252], [0.681, 1.562, 19.219], [0.721, 5.492, 19.195], [0.696, 9.409, 19.248], [4.904, 1.569, 19.231], [4.902, 5.502, 19.203], [4.91, 9.408, 19.246], [6.968, 5.495, 21.127], [6.957, 9.386, 21.148], [6.948, 1.581, 21.124], [2.809, 5.481, 21.124], [2.796, 9.404, 21.142], [2.787, 1.577, 21.121], [4.88, 3.538, 21.119], [4.879, 7.436, 21.129], [4.846, 11.396, 21.13], [0.723, 3.531, 21.118], [0.749, 7.426, 21.134], [0.723, 11.393, 21.132], [2.818, 7.44, 23.017], [2.788, 11.39, 23.009], [2.803, 3.518, 23.014], [6.97, 7.436, 23.016], [6.933, 11.399, 23.0], [6.956, 3.52, 23.044], [0.719, 5.462, 23.05], [0.687, 9.408, 23.024], [0.677, 1.57, 23.027], [4.92, 5.481, 23.037], [4.91, 9.409, 23.021], [4.892, 1.58, 23.023]]}}, {"contact_face": "(001)", "contact_strains_percent": [6.5, 0.8], "area_angstrom2": 98.1, "formula": "Al28As52In24Nb18Pd69", "electron_barrier_eV": 0.45, "hole_barrier_eV": 0.91, "interface_energy_J_per_m2": 0.44, "k_mesh": [4, 2, 1], "largest_force_eV_per_angstrom": 0.118, "relaxation_settled": true, "thickest_mixed_layer_angstrom": 0.3, "contact_atoms": 87, "contact_atoms_over_3.6_angstrom_from_the_semiconductors": 52, "structure_from_the_learned_potential": {"lattice_angstrom": [[8.311, 0.0, 0.0], [0.0, 11.803, 0.0], [-0.175, 3.924, 40.214]], "species": ["Nb", "Pd", "Nb", "Pd", "Nb", "Pd", "Pd", "Nb", "Nb", "Pd", "Nb", "Pd", "Pd", "Pd", "Pd", "Pd", "Pd", "Pd", "Pd", "Pd", "Pd", "Pd", "Pd", "Pd", "Al", "Al", "Al", "As", "As", "Al", "As", "As", "Pd", "Pd", "As", "As", "As", "As", "In", "In", "In", "In", "Al", "Al", "Al", "Al", "As", "As", "As", "As", "As", "As", "As", "As", "In", "In", "In", "In", "Al", "As", "Al", "As", "Al", "As", "Al", "As", "As", "As", "As", "As", "In", "In", "In", "In", "Al", "As", "Al", "As", "Al", "As", "Al", "As", "As", "As", "As", "As", "In", "In", "In", "In", "Al", "As", "Al", "As", "Al", "As", "Al", "As", "As", "As", "As", "As", "In", "In", "In", "In", "Al", "Al", "Al", "As", "Al", "As", "As", "As", "In", "As", "As", "As", "As", "In", "In", "In", "Pd", "As", "Al", "As", "Al", "Al", "As", "As", "Al", "Pd", "Pd", "Pd", "Pd", "Pd", "Pd", "Pd", "Pd", "Pd", "Pd", "Pd", "Pd", "Pd", "Nb", "Pd", "Pd", "Pd", "Nb", "Nb", "Nb", "Nb", "Pd", "Nb", "Pd", "Pd", "Pd", "Pd", "Pd", "Pd", "Pd", "Pd", "Pd", "Pd", "Pd", "Pd", "Pd", "Pd", "Pd", "Pd", "Pd", "Pd", "Pd", "Nb", "Nb", "Nb", "Nb", "Nb", "Nb", "Pd", "Pd", "Pd", "Pd", "Pd", "Pd", "Pd", "Pd", "Pd", "Pd", "Pd", "Pd"], "cartesian_positions_angstrom": [[3.056, 9.442, -15.267], [5.142, 7.472, -15.232], [3.031, 5.45, -15.256], [5.088, 3.569, -15.219], [2.976, 1.586, -15.25], [5.11, 11.366, -15.224], [0.924, 7.418, -15.208], [7.235, 5.506, -15.235], [7.178, 9.417, -15.243], [0.899, 11.384, -15.211], [7.183, 1.497, -15.226], [0.951, 3.541, -15.177], [5.092, 1.564, -13.387], [7.188, 3.516, -13.381], [3.005, 11.38, -13.416], [3.042, 7.433, -13.385], [3.021, 3.541, -13.328], [0.939, 9.403, -13.327], [5.165, 9.431, -13.32], [5.164, 5.553, -13.33], [7.169, 11.323, -13.262], [0.892, 1.533, -13.255], [7.236, 7.429, -13.185], [0.991, 5.476, -13.155], [4.903, 11.509, -11.663], [1.017, 11.322, -11.662], [3.236, 5.484, -11.638], [1.122, 7.534, -11.662], [5.161, 7.597, -11.634], [7.194, 5.242, -11.587], [7.037, 1.494, -11.555], [2.882, 1.588, -11.543], [5.155, 3.6, -11.424], [3.093, 9.469, -11.408], [4.334, 10.522, -9.406], [3.991, 4.66, -9.41], [0.09, 10.571, -9.39], [8.25, 4.643, -9.356], [6.374, 8.848, -9.45], [1.988, 2.937, -9.406], [6.354, 2.848, -9.24], [2.02, 8.846, -9.144], [4.079, 11.79, -7.281], [4.244, 5.899, -7.276], [8.298, 11.793, -7.256], [0.002, 5.888, -7.25], [6.293, 7.28, -7.322], [2.026, 1.362, -7.3], [6.182, 1.28, -7.222], [2.124, 7.168, -7.219], [8.311, 10.455, -5.194], [8.311, 4.554, -5.194], [4.156, 10.455, -5.194], [4.156, 4.554, -5.194], [6.233, 8.852, -5.194], [6.233, 2.951, -5.194], [2.078, 8.852, -5.194], [2.078, 2.951, -5.194], [8.311, 0.0, -3.117], [6.233, 7.249, -3.117], [8.311, 5.901, -3.117], [6.233, 1.348, -3.117], [4.156, 0.0, -3.117], [2.078, 7.249, -3.117], [4.156, 5.901, -3.117], [2.078, 1.348, -3.117], [8.311, 10.455, -1.039], [8.311, 4.554, -1.039], [4.156, 10.455, -1.039], [4.156, 4.554, -1.039], [6.233, 8.852, -1.039], [6.233, 2.951, -1.039], [2.078, 8.852, -1.039], [2.078, 2.951, -1.039], [8.311, 0.0, 1.039], [6.233, 7.249, 1.039], [8.311, 5.901, 1.039], [6.233, 1.348, 1.039], [4.156, 0.0, 1.039], [2.078, 7.249, 1.039], [4.156, 5.901, 1.039], [2.078, 1.348, 1.039], [8.311, 10.455, 3.117], [8.311, 4.554, 3.117], [4.156, 10.455, 3.117], [4.156, 4.554, 3.117], [6.233, 8.852, 3.117], [6.233, 2.951, 3.117], [2.078, 8.852, 3.117], [2.078, 2.951, 3.117], [8.311, 0.0, 5.194], [6.233, 7.249, 5.194], [8.311, 5.901, 5.194], [6.233, 1.348, 5.194], [4.156, 0.0, 5.194], [2.078, 7.249, 5.194], [4.156, 5.901, 5.194], [2.078, 1.348, 5.194], [4.139, 10.429, 7.262], [8.288, 10.439, 7.267], [4.172, 4.56, 7.275], [0.008, 4.564, 7.292], [2.085, 2.974, 7.238], [6.242, 2.954, 7.267], [6.219, 8.842, 7.273], [2.055, 8.844, 7.281], [4.151, 11.764, 9.326], [8.263, 11.768, 9.339], [4.165, 5.922, 9.333], [2.037, 1.266, 9.252], [0.019, 5.948, 9.344], [6.19, 1.323, 9.34], [6.251, 7.263, 9.391], [2.107, 7.27, 9.408], [2.083, 2.884, 11.232], [4.017, 4.622, 11.404], [0.1, 10.484, 11.442], [8.028, 4.645, 11.433], [4.26, 10.499, 11.452], [6.05, 2.893, 11.43], [6.312, 8.839, 11.506], [2.17, 8.85, 11.528], [0.872, 3.605, 13.428], [2.715, 1.487, 13.546], [2.896, 5.271, 13.589], [6.865, 1.537, 13.588], [7.246, 5.489, 13.636], [0.646, 11.483, 13.663], [0.906, 7.537, 13.653], [5.096, 7.527, 13.668], [4.816, 11.421, 13.706], [5.008, 5.476, 15.138], [2.915, 7.433, 15.219], [0.78, 9.427, 15.264], [6.963, 11.303, 15.291], [4.928, 9.413, 15.294], [4.886, 1.559, 15.307], [2.804, 11.309, 15.306], [7.046, 7.482, 15.315], [7.025, 3.543, 15.324], [0.849, 5.539, 15.348], [0.745, 1.553, 15.365], [2.874, 3.52, 15.381], [4.948, 3.567, 17.176], [6.966, 1.541, 17.218], [4.927, 7.419, 17.182], [4.892, 11.366, 17.187], [0.729, 11.35, 17.189], [2.84, 9.404, 17.231], [2.828, 1.516, 17.235], [2.918, 5.488, 17.24], [7.014, 5.465, 17.237], [0.769, 3.549, 17.212], [7.023, 9.436, 17.244], [0.808, 7.482, 17.216], [7.004, 3.513, 19.141], [6.99, 11.384, 19.139], [7.01, 7.448, 19.136], [2.859, 3.513, 19.133], [2.84, 11.375, 19.136], [2.869, 7.45, 19.152], [0.783, 5.49, 19.171], [0.764, 1.543, 19.157], [0.776, 9.42, 19.183], [4.941, 5.488, 19.182], [4.92, 1.551, 19.158], [4.93, 9.407, 19.162], [7.009, 5.482, 21.102], [7.007, 1.544, 21.094], [7.006, 9.408, 21.098], [2.853, 5.474, 21.098], [2.844, 1.544, 21.098], [2.86, 9.418, 21.101], [4.944, 7.452, 21.116], [4.922, 3.518, 21.102], [4.922, 11.38, 21.093], [0.766, 7.447, 21.098], [0.773, 3.512, 21.091], [0.774, 11.388, 21.101], [4.927, 5.484, 23.043], [4.931, 1.544, 23.016], [4.943, 9.423, 23.027], [0.766, 5.482, 23.033], [0.778, 1.541, 23.038], [0.78, 9.407, 23.024], [7.013, 7.443, 23.082], [7.003, 3.505, 23.05], [7.019, 11.381, 23.048], [2.845, 7.445, 23.044], [2.84, 3.518, 23.062], [2.852, 11.378, 23.066]]}, "structure_relaxed_in_r2scan": {"lattice_angstrom": [[8.311, 0.0, 0.0], [0.0, 11.803, 0.0], [-0.182, 3.912, 40.186]], "species": ["Nb", "Pd", "Nb", "Pd", "Nb", "Pd", "Pd", "Nb", "Nb", "Pd", "Nb", "Pd", "Pd", "Pd", "Pd", "Pd", "Pd", "Pd", "Pd", "Pd", "Pd", "Pd", "Pd", "Pd", "Al", "Al", "Al", "As", "As", "Al", "As", "As", "Pd", "Pd", "As", "As", "As", "As", "In", "In", "In", "In", "Al", "Al", "Al", "Al", "As", "As", "As", "As", "As", "As", "As", "As", "In", "In", "In", "In", "Al", "As", "Al", "As", "Al", "As", "Al", "As", "As", "As", "As", "As", "In", "In", "In", "In", "Al", "As", "Al", "As", "Al", "As", "Al", "As", "As", "As", "As", "As", "In", "In", "In", "In", "Al", "As", "Al", "As", "Al", "As", "Al", "As", "As", "As", "As", "As", "In", "In", "In", "In", "Al", "Al", "Al", "As", "Al", "As", "As", "As", "In", "As", "As", "As", "As", "In", "In", "In", "Pd", "As", "Al", "As", "Al", "Al", "As", "As", "Al", "Pd", "Pd", "Pd", "Pd", "Pd", "Pd", "Pd", "Pd", "Pd", "Pd", "Pd", "Pd", "Pd", "Nb", "Pd", "Pd", "Pd", "Nb", "Nb", "Nb", "Nb", "Pd", "Nb", "Pd", "Pd", "Pd", "Pd", "Pd", "Pd", "Pd", "Pd", "Pd", "Pd", "Pd", "Pd", "Pd", "Pd", "Pd", "Pd", "Pd", "Pd", "Pd", "Nb", "Nb", "Nb", "Nb", "Nb", "Nb", "Pd", "Pd", "Pd", "Pd", "Pd", "Pd", "Pd", "Pd", "Pd", "Pd", "Pd", "Pd"], "cartesian_positions_angstrom": [[3.062, 9.46, -15.269], [5.162, 7.53, -15.221], [3.036, 5.459, -15.251], [5.089, 3.597, -15.209], [3.006, 1.612, -15.239], [5.14, 11.366, -15.219], [0.939, 7.458, -15.219], [7.244, 5.499, -15.24], [7.196, 9.444, -15.234], [0.92, 11.383, -15.227], [7.188, 1.543, -15.244], [0.978, 3.594, -15.171], [5.118, 1.588, -13.41], [7.206, 3.539, -13.4], [3.027, 11.383, -13.449], [3.053, 7.487, -13.42], [3.023, 3.564, -13.315], [0.955, 9.425, -13.318], [5.184, 9.469, -13.265], [5.186, 5.6, -13.348], [7.21, 11.373, -13.317], [0.931, 1.569, -13.348], [7.25, 7.475, -13.29], [1.003, 5.54, -13.167], [4.87, 11.58, -11.601], [1.007, 11.375, -11.676], [3.268, 5.538, -11.656], [1.117, 7.558, -11.657], [5.24, 7.576, -11.634], [7.206, 5.274, -11.616], [6.966, 1.362, -11.427], [2.86, 1.521, -11.499], [5.192, 3.628, -11.439], [3.086, 9.489, -11.398], [4.328, 10.468, -9.38], [3.954, 4.658, -9.435], [0.085, 10.543, -9.406], [8.222, 4.621, -9.37], [6.374, 8.821, -9.439], [1.969, 2.93, -9.415], [6.303, 2.859, -9.227], [2.042, 8.857, -9.12], [4.067, 11.781, -7.296], [4.226, 5.888, -7.299], [8.286, 11.786, -7.282], [-0.012, 5.879, -7.267], [6.277, 7.265, -7.302], [2.015, 1.362, -7.291], [6.165, 1.28, -7.208], [2.109, 7.16, -7.205], [8.311, 10.455, -5.194], [8.311, 4.554, -5.194], [4.156, 10.455, -5.194], [4.156, 4.554, -5.194], [6.233, 8.852, -5.194], [6.233, 2.951, -5.194], [2.078, 8.852, -5.194], [2.078, 2.951, -5.194], [8.311, 0.0, -3.117], [6.233, 7.249, -3.117], [8.311, 5.901, -3.117], [6.233, 1.348, -3.117], [4.156, 0.0, -3.117], [2.078, 7.249, -3.117], [4.156, 5.901, -3.117], [2.078, 1.348, -3.117], [8.311, 10.455, -1.039], [8.311, 4.554, -1.039], [4.156, 10.455, -1.039], [4.156, 4.554, -1.039], [6.233, 8.852, -1.039], [6.233, 2.951, -1.039], [2.078, 8.852, -1.039], [2.078, 2.951, -1.039], [8.311, 0.0, 1.039], [6.233, 7.249, 1.039], [8.311, 5.901, 1.039], [6.233, 1.348, 1.039], [4.156, 0.0, 1.039], [2.078, 7.249, 1.039], [4.156, 5.901, 1.039], [2.078, 1.348, 1.039], [8.311, 10.455, 3.117], [8.311, 4.554, 3.117], [4.156, 10.455, 3.117], [4.156, 4.554, 3.117], [6.233, 8.852, 3.117], [6.233, 2.951, 3.117], [2.078, 8.852, 3.117], [2.078, 2.951, 3.117], [8.311, 0.0, 5.194], [6.233, 7.249, 5.194], [8.311, 5.901, 5.194], [6.233, 1.348, 5.194], [4.156, 0.0, 5.194], [2.078, 7.249, 5.194], [4.156, 5.901, 5.194], [2.078, 1.348, 5.194], [4.129, 10.426, 7.259], [8.278, 10.433, 7.259], [4.163, 4.545, 7.263], [0.0, 4.554, 7.284], [2.077, 2.958, 7.256], [6.236, 2.94, 7.285], [6.21, 8.833, 7.291], [2.048, 8.836, 7.296], [4.142, 11.738, 9.356], [8.244, 11.741, 9.362], [4.148, 5.898, 9.336], [2.019, 1.247, 9.254], [0.003, 5.915, 9.365], [6.175, 1.315, 9.344], [6.236, 7.238, 9.38], [2.091, 7.248, 9.397], [2.037, 2.88, 11.228], [3.98, 4.598, 11.409], [0.084, 10.427, 11.451], [7.993, 4.624, 11.456], [4.267, 10.458, 11.48], [6.02, 2.886, 11.446], [6.306, 8.792, 11.514], [2.168, 8.832, 11.516], [0.91, 3.618, 13.45], [2.649, 1.353, 13.435], [2.906, 5.301, 13.614], [6.852, 1.458, 13.529], [7.273, 5.519, 13.656], [0.608, 11.546, 13.623], [0.956, 7.507, 13.633], [5.101, 7.505, 13.652], [4.82, 11.5, 13.704], [5.019, 5.524, 15.174], [2.917, 7.485, 15.319], [0.805, 9.445, 15.217], [6.989, 11.313, 15.339], [4.949, 9.426, 15.264], [4.914, 1.581, 15.391], [2.838, 11.339, 15.354], [7.059, 7.519, 15.347], [7.028, 3.549, 15.325], [0.861, 5.584, 15.371], [0.778, 1.567, 15.414], [2.886, 3.542, 15.405], [4.964, 3.609, 17.18], [6.983, 1.571, 17.225], [4.948, 7.452, 17.194], [4.917, 11.351, 17.203], [0.758, 11.333, 17.198], [2.861, 9.421, 17.233], [2.846, 1.546, 17.247], [2.912, 5.478, 17.248], [7.028, 5.466, 17.233], [0.771, 3.576, 17.212], [7.028, 9.442, 17.246], [0.811, 7.528, 17.216], [7.012, 3.532, 19.138], [7.001, 11.4, 19.132], [7.018, 7.463, 19.136], [2.866, 3.529, 19.128], [2.849, 11.393, 19.129], [2.871, 7.464, 19.15], [0.79, 5.516, 19.159], [0.77, 1.557, 19.158], [0.78, 9.43, 19.187], [4.947, 5.512, 19.179], [4.928, 1.566, 19.158], [4.936, 9.415, 19.16], [7.018, 5.495, 21.094], [7.013, 1.563, 21.088], [7.008, 9.424, 21.087], [2.857, 5.483, 21.086], [2.85, 1.565, 21.089], [2.868, 9.436, 21.089], [4.954, 7.469, 21.106], [4.933, 3.533, 21.088], [4.936, 11.388, 21.086], [0.78, 7.456, 21.091], [0.781, 3.527, 21.08], [0.786, 11.401, 21.096], [4.93, 5.496, 23.021], [4.93, 1.554, 22.989], [4.943, 9.446, 23.029], [0.774, 5.497, 23.013], [0.782, 1.549, 23.01], [0.785, 9.427, 23.011], [7.018, 7.46, 23.062], [7.007, 3.52, 23.037], [7.02, 11.396, 23.027], [2.854, 7.458, 23.023], [2.848, 3.533, 23.051], [2.859, 11.393, 23.045]]}}, {"contact_face": "(101)", "contact_strains_percent": [0.8, -6.9], "area_angstrom2": 49.0, "formula": "Al15As26In12Nb9Pd37", "electron_barrier_eV": 0.62, "hole_barrier_eV": 0.74, "interface_energy_J_per_m2": 0.17, "k_mesh": [4, 4, 1], "largest_force_eV_per_angstrom": 0.095, "relaxation_settled": true, "thickest_mixed_layer_angstrom": 3.5, "contact_atoms": 46, "contact_atoms_over_3.6_angstrom_from_the_semiconductors": 20, "structure_from_the_learned_potential": {"lattice_angstrom": [[4.156, 5.901, 0.0], [-4.156, 5.901, 0.0], [-1.458, 0.865, 39.955]], "species": ["Nb", "Nb", "Nb", "Pd", "Pd", "Pd", "As", "Al", "Pd", "Pd", "Pd", "Pd", "Al", "Al", "As", "Pd", "Pd", "In", "As", "As", "In", "Al", "Al", "As", "As", "As", "As", "In", "In", "Al", "As", "Al", "As", "As", "As", "In", "In", "Al", "As", "Al", "As", "As", "As", "In", "In", "Al", "As", "Al", "As", "As", "As", "In", "In", "Al", "Al", "As", "As", "As", "As", "In", "In", "Pd", "Pd", "Al", "As", "As", "Pd", "Al", "Pd", "Pd", "Pd", "Pd", "Pd", "Pd", "Pd", "Nb", "Nb", "Nb", "Pd", "Pd", "Pd", "Pd", "Pd", "Pd", "Pd", "Pd", "Pd", "Nb", "Nb", "Nb", "Pd", "Pd", "Pd", "Pd", "Pd", "Pd", "Pd", "Pd", "Pd"], "cartesian_positions_angstrom": [[1.757, 7.952, -15.381], [1.837, 3.808, -15.26], [-2.362, 5.891, -15.203], [-0.613, 3.822, -14.333], [3.285, 6.039, -14.327], [-0.702, 7.762, -14.172], [0.799, 9.937, -13.581], [0.874, 5.896, -13.466], [0.939, 1.81, -13.043], [2.518, 4.081, -12.537], [2.263, 8.13, -12.437], [-1.578, 5.533, -12.469], [0.072, 3.756, -11.735], [3.479, 6.179, -11.552], [-1.17, 7.735, -11.469], [0.847, 6.164, -11.014], [-2.902, 6.618, -10.147], [1.873, 8.533, -9.747], [0.037, 10.464, -9.362], [-0.24, 4.562, -9.284], [1.963, 3.202, -9.097], [-0.013, 11.788, -7.277], [0.047, 5.933, -7.225], [2.096, 7.289, -7.364], [-2.065, 7.212, -7.268], [0.0, 10.455, -5.194], [0.0, 4.554, -5.194], [2.078, 2.951, -5.194], [2.078, 8.852, -5.194], [4.156, 5.901, -3.117], [-2.078, 7.249, -3.117], [0.0, 5.901, -3.117], [2.078, 7.249, -3.117], [0.0, 10.455, -1.039], [0.0, 4.554, -1.039], [2.078, 2.951, -1.039], [2.078, 8.852, -1.039], [4.156, 5.901, 1.039], [-2.078, 7.249, 1.039], [0.0, 5.901, 1.039], [2.078, 7.249, 1.039], [0.0, 10.455, 3.117], [0.0, 4.554, 3.117], [2.078, 2.951, 3.117], [2.078, 8.852, 3.117], [4.156, 5.901, 5.194], [-2.078, 7.249, 5.194], [0.0, 5.901, 5.194], [2.078, 7.249, 5.194], [0.019, 10.426, 7.248], [-0.018, 4.566, 7.268], [-2.092, 8.875, 7.259], [2.092, 8.827, 7.298], [-0.061, 5.916, 9.324], [0.029, 11.694, 9.346], [-2.126, 7.271, 9.355], [2.099, 7.154, 9.368], [0.16, 10.32, 11.41], [-0.143, 4.711, 11.443], [-2.189, 8.881, 11.419], [2.287, 8.415, 11.667], [2.116, 5.572, 12.419], [-3.664, 6.158, 13.152], [-1.696, 4.756, 13.6], [1.267, 2.597, 14.036], [1.035, 6.905, 14.127], [-1.187, 2.524, 14.432], [3.002, 4.902, 14.769], [-1.276, 6.84, 14.77], [0.444, 4.7, 15.322], [0.467, 9.007, 15.497], [-3.713, 6.636, 15.826], [2.058, 6.72, 16.553], [-1.942, 4.769, 16.645], [-2.018, 8.816, 16.571], [-0.389, 2.778, 17.409], [-0.399, 6.814, 17.407], [-0.373, 10.698, 17.586], [1.22, 4.801, 18.322], [1.275, 8.722, 18.359], [-2.862, 6.776, 18.421], [2.909, 6.76, 19.268], [-1.248, 4.785, 19.309], [-1.25, 8.751, 19.261], [0.396, 6.77, 20.171], [0.409, 10.702, 20.219], [0.411, 2.826, 20.206], [-2.085, 6.754, 21.098], [2.035, 4.818, 21.058], [2.058, 8.72, 21.097], [-0.436, 4.77, 22.017], [-0.463, 8.741, 21.955], [-0.445, 0.878, 21.99], [1.165, 6.78, 22.893], [-2.94, 4.808, 22.91], [1.24, 2.793, 22.978], [-1.288, 6.722, 23.921], [2.821, 4.848, 23.739], [-1.298, 2.795, 23.843]]}, "structure_relaxed_in_r2scan": {"lattice_angstrom": [[4.156, 5.901, 0.0], [-4.156, 5.901, 0.0], [-1.46, 0.846, 39.984]], "species": ["Nb", "Nb", "Nb", "Pd", "Pd", "Pd", "As", "Al", "Pd", "Pd", "Pd", "Pd", "Al", "Al", "As", "Pd", "Pd", "In", "As", "As", "In", "Al", "Al", "As", "As", "As", "As", "In", "In", "Al", "As", "Al", "As", "As", "As", "In", "In", "Al", "As", "Al", "As", "As", "As", "In", "In", "Al", "As", "Al", "As", "As", "As", "In", "In", "Al", "Al", "As", "As", "As", "As", "In", "In", "Pd", "Pd", "Al", "As", "As", "Pd", "Al", "Pd", "Pd", "Pd", "Pd", "Pd", "Pd", "Pd", "Nb", "Nb", "Nb", "Pd", "Pd", "Pd", "Pd", "Pd", "Pd", "Pd", "Pd", "Pd", "Nb", "Nb", "Nb", "Pd", "Pd", "Pd", "Pd", "Pd", "Pd", "Pd", "Pd", "Pd"], "cartesian_positions_angstrom": [[1.746, 7.929, -15.399], [1.826, 3.841, -15.273], [-2.366, 5.938, -15.239], [-0.636, 3.859, -14.366], [3.28, 6.048, -14.316], [-0.7, 7.803, -14.182], [0.801, 9.96, -13.67], [0.834, 5.906, -13.49], [0.927, 1.84, -13.082], [2.478, 4.101, -12.563], [2.256, 8.162, -12.46], [-1.613, 5.546, -12.473], [0.041, 3.778, -11.772], [3.443, 6.198, -11.582], [-1.215, 7.78, -11.465], [0.872, 6.168, -11.05], [-2.973, 6.612, -10.168], [1.928, 8.544, -9.745], [0.082, 10.468, -9.294], [-0.163, 4.523, -9.275], [2.029, 3.17, -9.11], [0.007, 11.797, -7.257], [0.058, 5.92, -7.241], [2.106, 7.286, -7.348], [-2.045, 7.203, -7.247], [0.0, 10.455, -5.194], [0.0, 4.554, -5.194], [2.078, 2.951, -5.194], [2.078, 8.852, -5.194], [4.156, 5.901, -3.117], [-2.078, 7.249, -3.117], [0.0, 5.901, -3.117], [2.078, 7.249, -3.117], [0.0, 10.455, -1.039], [0.0, 4.554, -1.039], [2.078, 2.951, -1.039], [2.078, 8.852, -1.039], [4.156, 5.901, 1.039], [-2.078, 7.249, 1.039], [0.0, 5.901, 1.039], [2.078, 7.249, 1.039], [0.0, 10.455, 3.117], [0.0, 4.554, 3.117], [2.078, 2.951, 3.117], [2.078, 8.852, 3.117], [4.156, 5.901, 5.194], [-2.078, 7.249, 5.194], [0.0, 5.901, 5.194], [2.078, 7.249, 5.194], [0.015, 10.427, 7.244], [-0.026, 4.563, 7.254], [-2.098, 8.871, 7.266], [2.088, 8.816, 7.308], [-0.064, 5.9, 9.324], [0.022, 11.7, 9.349], [-2.126, 7.27, 9.348], [2.089, 7.147, 9.36], [0.131, 10.323, 11.404], [-0.184, 4.699, 11.431], [-2.218, 8.902, 11.397], [2.233, 8.414, 11.668], [2.086, 5.546, 12.491], [-3.656, 6.133, 13.166], [-1.704, 4.729, 13.665], [1.302, 2.583, 14.013], [1.06, 6.941, 14.183], [-1.156, 2.493, 14.38], [3.05, 4.917, 14.787], [-1.251, 6.84, 14.744], [0.495, 4.694, 15.266], [0.477, 9.0, 15.504], [-3.687, 6.651, 15.837], [2.07, 6.751, 16.568], [-1.895, 4.748, 16.592], [-1.999, 8.811, 16.569], [-0.38, 2.804, 17.434], [-0.414, 6.789, 17.422], [-0.35, 10.704, 17.561], [1.229, 4.811, 18.319], [1.272, 8.727, 18.366], [-2.863, 6.77, 18.447], [2.908, 6.77, 19.282], [-1.244, 4.783, 19.31], [-1.251, 8.749, 19.26], [0.394, 6.776, 20.146], [0.41, 10.701, 20.208], [0.421, 2.828, 20.193], [-2.08, 6.753, 21.101], [2.024, 4.826, 21.056], [2.064, 8.718, 21.079], [-0.447, 4.767, 22.036], [-0.478, 8.747, 21.961], [-0.453, 0.874, 22.006], [1.161, 6.798, 22.868], [-2.948, 4.797, 22.903], [1.227, 2.802, 22.968], [-1.282, 6.708, 23.92], [2.806, 4.854, 23.731], [-1.304, 2.793, 23.857]]}}, {"contact_face": "(001)", "contact_strains_percent": [7.0, 0.4], "area_angstrom2": 98.1, "formula": "Al28As53In24Nb18Pd67", "electron_barrier_eV": 0.33, "hole_barrier_eV": 1.03, "interface_energy_J_per_m2": 0.55, "rough_electron_barriers_at_the_semiconductors_upper_and_lower_faces_from_the_field_in_its_middle_eV": [0.43, 0.23], "k_mesh": [4, 2, 1], "largest_force_eV_per_angstrom": 0.097, "relaxation_settled": true, "thickest_mixed_layer_angstrom": 0.7, "contact_atoms": 85, "contact_atoms_over_3.6_angstrom_from_the_semiconductors": 47, "structure_from_the_learned_potential": {"lattice_angstrom": [[0.0, 5.901, 0.0], [-16.622, 0.0, 0.0], [-0.057, -2.902, 40.081]], "species": ["Nb", "Pd", "Nb", "Nb", "Nb", "Pd", "Pd", "Nb", "Nb", "Pd", "Pd", "Pd", "Pd", "Pd", "Pd", "Pd", "Pd", "Pd", "Pd", "Pd", "Pd", "Pd", "Pd", "Pd", "Al", "Al", "Al", "Al", "As", "As", "As", "As", "As", "Pd", "As", "As", "As", "As", "In", "In", "In", "In", "Al", "Al", "Al", "Al", "As", "As", "As", "As", "As", "As", "As", "As", "In", "In", "In", "In", "Al", "As", "Al", "As", "Al", "As", "Al", "As", "As", "As", "As", "As", "In", "In", "In", "In", "Al", "As", "Al", "As", "Al", "As", "Al", "As", "As", "As", "As", "As", "In", "In", "In", "In", "Al", "As", "Al", "As", "Al", "As", "Al", "As", "As", "As", "As", "As", "In", "In", "In", "In", "Al", "Al", "Al", "Al", "As", "As", "As", "As", "As", "As", "In", "As", "As", "In", "In", "In", "As", "Al", "As", "Al", "As", "Al", "Al", "As", "Pd", "Pd", "Pd", "Pd", "Pd", "Pd", "Pd", "Pd", "Pd", "Pd", "Pd", "Pd", "Nb", "Pd", "Nb", "Pd", "Pd", "Pd", "Pd", "Nb", "Nb", "Nb", "Pd", "Nb", "Pd", "Pd", "Pd", "Pd", "Pd", "Pd", "Pd", "Pd", "Pd", "Pd", "Pd", "Pd", "Pd", "Pd", "Pd", "Pd", "Pd", "Pd", "Nb", "Nb", "Nb", "Nb", "Nb", "Nb", "Pd", "Pd", "Pd", "Pd", "Pd", "Pd", "Pd", "Pd", "Pd", "Pd", "Pd", "Pd"], "cartesian_positions_angstrom": [[-1.949, 1.904, -15.348], [-10.27, 1.891, -15.308], [-13.04, 1.897, -15.308], [-7.509, 1.892, -15.271], [-10.281, 4.729, -15.271], [-15.774, 1.866, -15.23], [-1.957, 4.726, -15.215], [-15.791, 4.764, -15.249], [-4.72, 4.767, -15.218], [-4.766, 1.853, -15.175], [-13.061, 4.784, -15.195], [-7.48, 4.762, -15.14], [-11.685, 0.418, -13.445], [-0.559, 0.313, -13.428], [-8.952, 0.374, -13.421], [-3.313, 0.328, -13.352], [-11.658, 3.277, -13.33], [-3.324, 3.308, -13.267], [-0.521, 3.308, -13.252], [-8.932, 3.277, -13.245], [-14.412, 0.393, -13.246], [-14.392, 3.356, -13.223], [-6.099, 0.35, -13.154], [-6.106, 3.356, -13.113], [-12.884, 4.866, -11.824], [-7.717, 4.889, -11.748], [-15.955, 4.906, -11.726], [-4.549, 4.849, -11.702], [-10.43, 1.699, -11.743], [-4.609, 1.82, -11.68], [-15.635, 1.867, -11.666], [-1.808, 1.747, -11.659], [-7.529, 1.801, -11.556], [-10.349, 4.995, -11.205], [-12.463, 4.542, -9.384], [-8.316, 4.624, -9.34], [-16.591, 4.656, -9.341], [-4.203, 4.517, -9.294], [-2.036, 3.015, -9.343], [-10.354, 2.912, -9.321], [-6.28, 2.857, -9.312], [-14.607, 2.929, -9.306], [-12.471, 5.873, -7.273], [-4.139, 5.907, -7.254], [-8.308, 5.91, -7.241], [-16.618, 5.931, -7.24], [-2.07, 1.359, -7.299], [-10.397, 1.315, -7.28], [-14.525, 1.318, -7.27], [-6.23, 1.301, -7.244], [-12.467, 4.554, -5.194], [-8.311, 4.554, -5.194], [-4.156, 4.554, -5.194], [0.0, 4.554, -5.194], [-14.545, 2.951, -5.194], [-10.389, 2.951, -5.194], [-6.233, 2.951, -5.194], [-2.078, 2.951, -5.194], [-12.467, 0.0, -3.117], [-14.545, 1.348, -3.117], [-8.311, 0.0, -3.117], [-10.389, 1.348, -3.117], [-4.156, 0.0, -3.117], [-6.233, 1.348, -3.117], [0.0, 0.0, -3.117], [-2.078, 1.348, -3.117], [-12.467, 4.554, -1.039], [-8.311, 4.554, -1.039], [-4.156, 4.554, -1.039], [0.0, 4.554, -1.039], [-14.545, 2.951, -1.039], [-10.389, 2.951, -1.039], [-6.233, 2.951, -1.039], [-2.078, 2.951, -1.039], [-12.467, 0.0, 1.039], [-14.545, 1.348, 1.039], [-8.311, 0.0, 1.039], [-10.389, 1.348, 1.039], [-4.156, 0.0, 1.039], [-6.233, 1.348, 1.039], [0.0, 0.0, 1.039], [-2.078, 1.348, 1.039], [-12.467, 4.554, 3.117], [-8.311, 4.554, 3.117], [-4.156, 4.554, 3.117], [0.0, 4.554, 3.117], [-14.545, 2.951, 3.117], [-10.389, 2.951, 3.117], [-6.233, 2.951, 3.117], [-2.078, 2.951, 3.117], [-12.467, 0.0, 5.194], [-14.545, 1.348, 5.194], [-8.311, 0.0, 5.194], [-10.389, 1.348, 5.194], [-4.156, 0.0, 5.194], [-6.233, 1.348, 5.194], [0.0, 0.0, 5.194], [-2.078, 1.348, 5.194], [-0.014, 4.52, 7.243], [-4.163, 4.532, 7.262], [-12.418, 4.558, 7.267], [-8.354, 4.55, 7.272], [-14.512, 2.986, 7.242], [-6.266, 2.969, 7.256], [-2.094, 2.932, 7.262], [-10.394, 2.888, 7.355], [-16.615, 5.913, 9.261], [-8.411, 5.949, 9.3], [-4.187, 5.873, 9.318], [-12.379, 5.933, 9.316], [-14.513, 1.263, 9.241], [-6.269, 1.273, 9.299], [-2.099, 1.298, 9.341], [-10.392, 1.461, 9.611], [-16.57, 4.546, 11.277], [-12.425, 4.476, 11.285], [-14.518, 2.866, 11.251], [-8.398, 4.589, 11.338], [-4.236, 4.46, 11.343], [-6.392, 2.918, 11.282], [-2.056, 2.996, 11.318], [-10.358, 2.875, 12.102], [-15.915, 1.832, 13.488], [-12.912, 4.935, 13.604], [-12.822, 1.813, 13.576], [-7.67, 4.965, 13.622], [-7.607, 1.84, 13.594], [-16.013, 4.91, 13.639], [-4.642, 4.908, 13.716], [-2.21, 1.87, 13.747], [-14.437, 3.382, 14.984], [-6.172, 3.365, 15.045], [-8.955, 3.352, 15.076], [-14.458, 0.408, 15.062], [-6.154, 0.459, 15.121], [-11.653, 3.354, 15.127], [-0.666, 3.366, 15.163], [-0.705, 0.392, 15.234], [-8.96, 0.429, 15.265], [-3.414, 3.381, 15.276], [-11.655, 0.405, 15.289], [-3.421, 0.429, 15.313], [-7.566, 4.797, 17.056], [-15.84, 4.823, 17.015], [-13.064, 4.787, 17.075], [-13.124, 1.929, 17.057], [-4.841, 4.843, 17.067], [-7.534, 1.943, 17.08], [-10.298, 4.78, 17.066], [-15.869, 1.931, 17.14], [-2.019, 4.816, 17.166], [-4.803, 1.941, 17.192], [-2.009, 1.916, 17.175], [-10.308, 1.944, 17.242], [-3.414, 3.393, 19.061], [-0.609, 0.402, 19.028], [-8.921, 3.394, 19.056], [-6.183, 0.41, 19.032], [-14.479, 3.384, 19.014], [-11.712, 0.401, 19.004], [-3.412, 0.409, 19.046], [-0.608, 3.39, 19.046], [-8.925, 0.4, 19.019], [-6.178, 3.402, 19.056], [-14.476, 0.406, 18.99], [-11.714, 3.385, 19.041], [-4.795, 1.898, 20.976], [-2.013, 4.843, 20.987], [-10.32, 1.893, 20.945], [-7.554, 4.85, 21.008], [-15.862, 1.896, 20.951], [-13.099, 4.846, 20.972], [-7.543, 1.899, 20.978], [-4.8, 4.85, 20.998], [-13.102, 1.897, 20.947], [-10.32, 4.853, 20.988], [-2.014, 1.901, 20.971], [-15.851, 4.846, 20.972], [-6.172, 3.357, 22.956], [-3.411, 0.418, 22.911], [-11.715, 3.35, 22.909], [-8.924, 0.449, 22.903], [-0.623, 3.356, 22.926], [-14.479, 0.437, 22.887], [-6.169, 0.434, 22.937], [-3.404, 3.366, 22.942], [-11.72, 0.448, 22.88], [-8.927, 3.346, 22.933], [-0.617, 0.427, 22.896], [-14.48, 3.359, 22.909]]}, "structure_relaxed_in_r2scan": {"lattice_angstrom": [[0.0, 5.901, 0.0], [-16.622, 0.0, 0.0], [-0.053, -2.902, 40.037]], "species": ["Nb", "Pd", "Nb", "Nb", "Nb", "Pd", "Pd", "Nb", "Nb", "Pd", "Pd", "Pd", "Pd", "Pd", "Pd", "Pd", "Pd", "Pd", "Pd", "Pd", "Pd", "Pd", "Pd", "Pd", "Al", "Al", "Al", "Al", "As", "As", "As", "As", "As", "Pd", "As", "As", "As", "As", "In", "In", "In", "In", "Al", "Al", "Al", "Al", "As", "As", "As", "As", "As", "As", "As", "As", "In", "In", "In", "In", "Al", "As", "Al", "As", "Al", "As", "Al", "As", "As", "As", "As", "As", "In", "In", "In", "In", "Al", "As", "Al", "As", "Al", "As", "Al", "As", "As", "As", "As", "As", "In", "In", "In", "In", "Al", "As", "Al", "As", "Al", "As", "Al", "As", "As", "As", "As", "As", "In", "In", "In", "In", "Al", "Al", "Al", "Al", "As", "As", "As", "As", "As", "As", "In", "As", "As", "In", "In", "In", "As", "Al", "As", "Al", "As", "Al", "Al", "As", "Pd", "Pd", "Pd", "Pd", "Pd", "Pd", "Pd", "Pd", "Pd", "Pd", "Pd", "Pd", "Nb", "Pd", "Nb", "Pd", "Pd", "Pd", "Pd", "Nb", "Nb", "Nb", "Pd", "Nb", "Pd", "Pd", "Pd", "Pd", "Pd", "Pd", "Pd", "Pd", "Pd", "Pd", "Pd", "Pd", "Pd", "Pd", "Pd", "Pd", "Pd", "Pd", "Nb", "Nb", "Nb", "Nb", "Nb", "Nb", "Pd", "Pd", "Pd", "Pd", "Pd", "Pd", "Pd", "Pd", "Pd", "Pd", "Pd", "Pd"], "cartesian_positions_angstrom": [[-1.951, 1.91, -15.373], [-10.257, 1.888, -15.296], [-13.046, 1.871, -15.318], [-7.502, 1.866, -15.289], [-10.269, 4.8, -15.284], [-15.765, 1.882, -15.229], [-1.963, 4.675, -15.176], [-15.794, 4.755, -15.261], [-4.713, 4.758, -15.213], [-4.774, 1.86, -15.17], [-13.077, 4.814, -15.155], [-7.479, 4.763, -15.103], [-11.69, 0.45, -13.4], [-0.567, 0.314, -13.494], [-8.965, 0.379, -13.377], [-3.291, 0.333, -13.376], [-11.662, 3.313, -13.351], [-3.302, 3.26, -13.228], [-0.522, 3.268, -13.222], [-8.925, 3.274, -13.246], [-14.443, 0.422, -13.224], [-14.414, 3.358, -13.216], [-6.091, 0.352, -13.18], [-6.09, 3.347, -13.118], [-12.916, 4.874, -11.864], [-7.681, 4.889, -11.769], [-15.985, 4.936, -11.737], [-4.542, 4.864, -11.73], [-10.439, 1.81, -11.8], [-4.608, 1.788, -11.616], [-15.666, 1.862, -11.572], [-1.749, 1.694, -11.599], [-7.489, 1.785, -11.527], [-10.358, 5.027, -11.166], [-12.463, 4.526, -9.41], [-8.304, 4.582, -9.346], [-16.591, 4.67, -9.334], [-4.184, 4.554, -9.307], [-2.034, 3.037, -9.342], [-10.349, 2.877, -9.316], [-6.219, 2.859, -9.313], [-14.619, 2.936, -9.295], [-12.474, 5.861, -7.299], [-4.142, 5.917, -7.266], [-8.308, 5.894, -7.269], [-16.619, 5.941, -7.251], [-2.073, 1.374, -7.292], [-10.399, 1.299, -7.258], [-14.521, 1.324, -7.258], [-6.237, 1.306, -7.235], [-12.467, 4.554, -5.194], [-8.311, 4.554, -5.194], [-4.156, 4.554, -5.194], [0.0, 4.554, -5.194], [-14.545, 2.951, -5.194], [-10.389, 2.951, -5.194], [-6.233, 2.951, -5.194], [-2.078, 2.951, -5.194], [-12.467, 0.0, -3.117], [-14.545, 1.348, -3.117], [-8.311, 0.0, -3.117], [-10.389, 1.348, -3.117], [-4.156, 0.0, -3.117], [-6.233, 1.348, -3.117], [0.0, 0.0, -3.117], [-2.078, 1.348, -3.117], [-12.467, 4.554, -1.039], [-8.311, 4.554, -1.039], [-4.156, 4.554, -1.039], [0.0, 4.554, -1.039], [-14.545, 2.951, -1.039], [-10.389, 2.951, -1.039], [-6.233, 2.951, -1.039], [-2.078, 2.951, -1.039], [-12.467, 0.0, 1.039], [-14.545, 1.348, 1.039], [-8.311, 0.0, 1.039], [-10.389, 1.348, 1.039], [-4.156, 0.0, 1.039], [-6.233, 1.348, 1.039], [0.0, 0.0, 1.039], [-2.078, 1.348, 1.039], [-12.467, 4.554, 3.117], [-8.311, 4.554, 3.117], [-4.156, 4.554, 3.117], [0.0, 4.554, 3.117], [-14.545, 2.951, 3.117], [-10.389, 2.951, 3.117], [-6.233, 2.951, 3.117], [-2.078, 2.951, 3.117], [-12.467, 0.0, 5.194], [-14.545, 1.348, 5.194], [-8.311, 0.0, 5.194], [-10.389, 1.348, 5.194], [-4.156, 0.0, 5.194], [-6.233, 1.348, 5.194], [0.0, 0.0, 5.194], [-2.078, 1.348, 5.194], [-0.022, 4.526, 7.245], [-4.166, 4.531, 7.262], [-12.423, 4.561, 7.262], [-8.363, 4.547, 7.265], [-14.521, 2.991, 7.252], [-6.269, 2.968, 7.268], [-2.099, 2.924, 7.281], [-10.399, 2.881, 7.38], [-16.622, 5.906, 9.287], [-8.421, 5.933, 9.32], [-4.201, 5.849, 9.348], [-12.39, 5.949, 9.317], [-14.528, 1.276, 9.235], [-6.278, 1.257, 9.274], [-2.112, 1.287, 9.347], [-10.397, 1.472, 9.633], [-16.579, 4.552, 11.311], [-12.466, 4.526, 11.29], [-14.514, 2.877, 11.251], [-8.374, 4.586, 11.365], [-4.261, 4.431, 11.386], [-6.404, 2.861, 11.284], [-2.054, 2.987, 11.325], [-10.401, 2.973, 12.137], [-15.887, 1.799, 13.459], [-12.947, 4.956, 13.617], [-12.861, 1.8, 13.529], [-7.648, 4.98, 13.653], [-7.543, 1.842, 13.558], [-15.99, 4.914, 13.687], [-4.671, 4.893, 13.77], [-2.154, 1.896, 13.756], [-14.43, 3.374, 15.022], [-6.177, 3.376, 15.126], [-8.93, 3.341, 15.086], [-14.452, 0.411, 15.113], [-6.153, 0.475, 15.145], [-11.648, 3.339, 15.078], [-0.665, 3.338, 15.18], [-0.708, 0.411, 15.243], [-8.954, 0.462, 15.247], [-3.408, 3.366, 15.283], [-11.646, 0.413, 15.253], [-3.41, 0.462, 15.278], [-7.574, 4.844, 17.094], [-15.842, 4.821, 17.003], [-13.06, 4.82, 17.083], [-13.116, 1.928, 17.056], [-4.826, 4.861, 17.056], [-7.529, 1.931, 17.099], [-10.298, 4.768, 16.999], [-15.856, 1.903, 17.185], [-2.021, 4.844, 17.175], [-4.779, 1.9, 17.23], [-1.999, 1.912, 17.195], [-10.302, 1.929, 17.255], [-3.406, 3.402, 19.043], [-0.612, 0.394, 19.021], [-8.92, 3.407, 19.025], [-6.175, 0.404, 19.026], [-14.47, 3.394, 18.992], [-11.701, 0.402, 18.974], [-3.402, 0.403, 19.048], [-0.609, 3.401, 19.024], [-8.927, 0.393, 19.0], [-6.171, 3.408, 19.027], [-14.467, 0.398, 18.978], [-11.707, 3.389, 19.007], [-4.795, 1.906, 20.959], [-2.002, 4.831, 20.988], [-10.315, 1.896, 20.929], [-7.551, 4.849, 20.997], [-15.848, 1.904, 20.923], [-13.084, 4.853, 20.952], [-7.535, 1.906, 20.958], [-4.805, 4.839, 20.996], [-13.094, 1.902, 20.927], [-10.314, 4.856, 20.975], [-2.008, 1.912, 20.953], [-15.833, 4.843, 20.961], [-6.172, 3.351, 22.94], [-3.413, 0.423, 22.884], [-11.711, 3.363, 22.888], [-8.924, 0.457, 22.898], [-0.617, 3.343, 22.922], [-14.462, 0.448, 22.865], [-6.173, 0.44, 22.917], [-3.401, 3.353, 22.938], [-11.712, 0.455, 22.881], [-8.926, 3.351, 22.915], [-0.605, 0.441, 22.87], [-14.471, 3.362, 22.886]]}}], "notes_on_the_results": {"notes": ["the chemical potentials given are in the middle of the range that the two crystals allow; the search could add or remove atoms at those, as if from a reservoir, and the interface energy includes what that gained; had the two crystals been their only source, with pure elements left over, the same cells would give about 1.2 J/m², or less if those elements reacted in turn", "in 2 of its 4 cells the two crystals have mixed, so the interface isn't abrupt: the barrier there is that of the mixed layer found, and not of the contact's own crystal and face, and the interface energy includes the heat of that reaction, as far as this thin cell and short search let it go"]}, "run_times": ["structure search with the learned potential PET-MAD, 5 runs (92 to 191 atoms): 453 to 1,139 s each on 16 vCPUs (AMD EPYC).", "r²SCAN relaxation in our DFT code, 3 runs (190 to 191 atoms): 161 to 269 s each on 60 vCPUs (AMD EPYC, Intel Xeon).", "r²SCAN single point in our DFT code (191 atoms): 282 s on 60 vCPUs (AMD EPYC).", "r²SCAN single point in our DFT code, 2 runs (190 to 191 atoms): 207 to 239 s each on 60 vCPUs (AMD EPYC, Intel Xeon).", "r²SCAN relaxation in our DFT code (99 atoms): 111 s on 16 vCPUs (Intel Xeon).", "r²SCAN single point in our DFT code (99 atoms): 542 s on 16 vCPUs (Intel Xeon)."]}